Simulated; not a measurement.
{"formula": "PrRu4P12", "space_group": "Im-3", "property": "the elastic constants, and the bulk, shear and Young's moduli, in a hybrid", "method": {"name": "small strains in a hybrid, starting from the crystal as relaxed in r²SCANh", "program": "dft", "run_in": "r²SCANh", "in_general": "The crystal is strained slightly along each independent direction, in the hybrid that relaxed it and its own magnetic order. Each cell's atoms are relaxed on a coarse k-mesh, and r²SCAN's change of stress on a fine one corrects for that, except in a magnetic or correlated insulator, or where a strain nearly closes r²SCAN's gap. The moduli are Hill's means at 0 K. The DFT code relaxes the crystal and each strained cell's atoms, and gives the stresses. Our own scripts combine them and fit the constants.", "caveats": ["Those differ slightly, which adds to the error of any difference between the runs, and can by itself fail a check.", "Our PAW files hold the 4f electrons of Pr in the core, as those of a trivalent ion, so its 4f moments and levels are left out unless a method treats that shell by name."]}, "caution": "Some of these results are doubtful; see the notes after them.", "structure": {"cell": {"a": 8.052}, "sites": [["Pr", "2a", 0, 0, 0], ["Ru", "8c", 0.25, 0.25, 0.25], ["P", "24g", 0, 0.1436, 0.3584]], "relaxed_in": "r²SCANh", "starting_structure": "a calculated one from the Materials Project"}, "values": {"bulk_modulus_in_GPa": 182, "shear_modulus_in_GPa": 116, "Young's_modulus_in_GPa": 286}, "notes_on_the_results": {"notes": ["The DFT code strained the relaxed crystal in r²SCANh. Its largest moment is 0.02 μB. Its stresses are corrected for a coarse k-mesh by runs of r²SCAN. r²SCAN has next to no gap there, so a second coarse mesh checks that correction. With unscreened exchange a metal's shear constants may be further off.", "Elastic constants in GPa (atoms relaxed under strains of about 2%): C₁₁ = 329, C₁₂ = 108, C₄₄ = 119.", "A polycrystal, by Hill's mean: bulk modulus 182 GPa, shear modulus 116 GPa, Young's modulus 286 GPa, Poisson's ratio 0.24.", "With 64 k-points on the coarse mesh in place of 32, the bulk and shear moduli are 182 and 115 GPa, and single strains' stiffnesses move by up to 2%.", "Held at r²SCANh's lattice and not its own, and with its atoms relaxed, r²SCAN gives a bulk modulus of 182 GPa and a shear modulus of 113 GPa."], "on_the_method": {"caveats": ["The DFT code strained the relaxed crystal in r²SCANh. Its largest moment is 0.02 μB. Its stresses are corrected for a coarse k-mesh by runs of r²SCAN.", "r²SCAN has next to no gap there, so a second coarse mesh checks that correction. With unscreened exchange a metal's shear constants may be further off.", "With 64 k-points on the coarse mesh in place of 32, the bulk and shear moduli are 182 and 115 GPa, and single strains' stiffnesses move by up to 2%."]}}, "run_times": {"this_calculation": ["r²SCAN relaxation in a fixed cell for the elastic constants, 3 runs (17 atoms, 9×9×9 k-mesh, spin-polarised): from 35 s (3 steps) to 8.6 min (5 steps) on 16 vCPUs, summing to 12 min.", "r²SCANh relaxation in a fixed cell for the elastic constants, 3 runs (17 atoms, 32 k-points, spin-polarised): from 2.7 min (3 steps) to 7.2 min (5 steps) on 16 vCPUs (AMD EPYC), summing to 15 min.", "r²SCAN single point for the elastic constants, 5 runs (17 atoms): from 7 s (32 k-points) to 15 s (4×4×4 k-mesh) on 4 vCPUs (Intel Xeon), summing to 56 s.", "r²SCAN single point for the elastic constants, 3 runs (17 atoms, 9×9×9 k-mesh): 5 to 29 s each on 16 vCPUs (AMD EPYC), summing to 51 s.", "r²SCANh single point for the elastic constants, 2 runs (17 atoms, 4×4×4 k-mesh): 1.8 to 2.8 min each on 16 vCPUs (AMD EPYC).", "Together these used 8.9 vCPU-hours."]}}